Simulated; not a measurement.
{"series": "Selective deposition: Ru(acac)₂(CO)₂ [bis(acetylacetonato)dicarbonylruthenium] on a layer of Hacac [acetylacetone (enol)] on each surface", "what_changes": "the surface", "about": "These values are gathered from the members' own records, and the series may have further members that aren't given here. A pair of members is compared in the methods that have both. The methods disagree on it if two put it in opposite orders, each by more than any stated margin, and it's otherwise too close to tell if one is within that margin. Signs are counted likewise. A percentage is null where the mean size is within the margin. Agreement between methods doesn't show that they're right.", "quantities": [{"quantity": "the whole precursor's adsorption energy on the full layer, in eV", "methods_and_checks": ["Plane-wave PAW DFT on slabs in the DFT code. Learned potentials proposed the structures, r²SCAN+rVV10 converged them, and any other method is a single point on those. Energies have no zero-point terms. Each member has the fastest of its searched reactions, by transition-state theory at 250 °C and 10 Pa, so the sort can change along the series. A product can fall back until its by-product leaves, or until a further step uses it up, which is assumed to take a second. An H atom that splits off an arriving molecule on a metal is assumed not to return. The layer is one packing in a small periodic cell, on an ideal slab, and a missing molecule repeats in every cell. A real layer has a range of gaps, and boundaries and dirt, and can spread aside to make room. A co-reactant can also change it, as by hydrolysing a silane's remaining ligands. So these numbers don't say whether a real film grows. No barrier in a layer has been checked against a measurement. Forty cases on layers were searched again, from another seed and with twice the effort. In r²SCAN+rVV10, 76 bound states moved by 0.06 eV on average (5% of the binding), and three were lower by 0.2 to 0.9 eV. 126 reactions' tops moved by 0.15 eV (13% of their mean distance from the gas's level): 12 were lower by 0.2 to 1.3 eV, and 14 higher by 0.2 to 1.0. So the fastest rate at 250 °C moved over a hundredfold on 17 of 75 faces. Both searches share their potentials and their rules for sites, and can miss the same path. These are calculated steps on ideal slabs, and no forecast of whether or where a film grows, even where the methods agree. A rule that we built on such steps called 22 of 50 published cases of selective deposition rightly (44%), where always saying “no selectivity” gets 25."], "members": [{"member": "amorphous Si₃N₄ with 4.3 NH₂ and 4.3 NH per nm²", "r²SCAN+rVV10": -0.9, "rev-vdW-DF2": -0.8, "optB88-vdW": -1.17, "HSE06-D3(BJ)": -0.89, "ωB97M-V": -0.96}, {"member": "bare Ru(0001)", "r²SCAN+rVV10": -1.19, "rev-vdW-DF2": -0.65, "optB88-vdW": -0.92}, {"member": "bare TiN(100)", "r²SCAN+rVV10": -0.72, "rev-vdW-DF2": -0.6, "optB88-vdW": -0.9}], "agreement": {"margin": 0.1, "all methods": {"on_each_member's_sign": {"agree": 3, "disagree": 0}, "on_each_pair's_order": {"agree": 1, "disagree": 1, "too_close_to_tell": 1}}, "rev-vdW-DF2 against r²SCAN+rVV10": {"on_each_member's_sign": {"agree": 3, "disagree": 0}, "on_each_pair's_order": {"agree": 1, "disagree": 1, "too_close_to_tell": 1}, "mean_difference": 0.253, "mean_absolute_difference_as_percent_of_the_mean_size": 27.0, "mean_absolute_difference_in_changes_between_members_as_percent_of_their_mean_size": 93.6}, "optB88-vdW against r²SCAN+rVV10": {"on_each_member's_sign": {"agree": 3, "disagree": 0}, "on_each_pair's_order": {"agree": 1, "disagree": 1, "too_close_to_tell": 1}, "mean_difference": -0.06, "mean_absolute_difference_as_percent_of_the_mean_size": 25.6, "mean_absolute_difference_in_changes_between_members_as_percent_of_their_mean_size": 114.9}}}, {"quantity": "the energy of the fastest reaction's top on the full layer, from the reactants, in eV", "methods_and_checks": ["Plane-wave PAW DFT on slabs in the DFT code. Learned potentials proposed the structures, r²SCAN+rVV10 converged them, and any other method is a single point on those. Energies have no zero-point terms. Each member has the fastest of its searched reactions, by transition-state theory at 250 °C and 10 Pa, so the sort can change along the series. A product can fall back until its by-product leaves, or until a further step uses it up, which is assumed to take a second. An H atom that splits off an arriving molecule on a metal is assumed not to return. The layer is one packing in a small periodic cell, on an ideal slab, and a missing molecule repeats in every cell. A real layer has a range of gaps, and boundaries and dirt, and can spread aside to make room. A co-reactant can also change it, as by hydrolysing a silane's remaining ligands. So these numbers don't say whether a real film grows. No barrier in a layer has been checked against a measurement. Forty cases on layers were searched again, from another seed and with twice the effort. In r²SCAN+rVV10, 76 bound states moved by 0.06 eV on average (5% of the binding), and three were lower by 0.2 to 0.9 eV. 126 reactions' tops moved by 0.15 eV (13% of their mean distance from the gas's level): 12 were lower by 0.2 to 1.3 eV, and 14 higher by 0.2 to 1.0. So the fastest rate at 250 °C moved over a hundredfold on 17 of 75 faces. Both searches share their potentials and their rules for sites, and can miss the same path. These are calculated steps on ideal slabs, and no forecast of whether or where a film grows, even where the methods agree. A rule that we built on such steps called 22 of 50 published cases of selective deposition rightly (44%), where always saying “no selectivity” gets 25."], "members": [{"member": "amorphous Si₃N₄ with 4.3 NH₂ and 4.3 NH per nm²", "note": "[C₅H₇O₂]* + Ru(acac)₂(CO)₂ → [C₅H₇O₂]Ru(acac)₂(CO)* + CO, where the inhibitor's group is in square brackets.", "r²SCAN+rVV10": 1.34, "rev-vdW-DF2": 1.41, "optB88-vdW": 1.0, "HSE06-D3(BJ)": 1.03, "ωB97M-V": 0.81}, {"member": "bare Ru(0001)", "note": "[C₅H₆O₂]H* + Ru(acac)₂(CO)₂ → [C₅H₆O₂]Ru(acac)(CO)₂* + Hacac, where the inhibitor's group is in square brackets.", "r²SCAN+rVV10": 1.56, "rev-vdW-DF2": 1.64, "optB88-vdW": 1.08}, {"member": "bare TiN(100)", "note": "Ru(acac)₂(CO)₂ → C₁₂H₁₃O₆Ru* + H*, by C–H scission, with the H going to the face's N. Its top is a constrained structure, and no saddle.", "r²SCAN+rVV10": 2.3, "rev-vdW-DF2": 2.57, "optB88-vdW": 2.22}], "agreement": {"margin": 0.1, "all methods": {"on_each_member's_sign": {"agree": 3, "disagree": 0}, "on_each_pair's_order": {"agree": 2, "disagree": 0, "too_close_to_tell": 1}}, "rev-vdW-DF2 against r²SCAN+rVV10": {"on_each_member's_sign": {"agree": 3, "disagree": 0}, "on_each_pair's_order": {"agree": 3, "disagree": 0}, "mean_difference": 0.14, "mean_absolute_difference_as_percent_of_the_mean_size": 8.1, "mean_absolute_difference_in_changes_between_members_as_percent_of_their_mean_size": 20.8}, "optB88-vdW against r²SCAN+rVV10": {"on_each_member's_sign": {"agree": 3, "disagree": 0}, "on_each_pair's_order": {"agree": 2, "disagree": 0, "too_close_to_tell": 1}, "mean_difference": -0.3, "mean_absolute_difference_as_percent_of_the_mean_size": 17.3, "mean_absolute_difference_in_changes_between_members_as_percent_of_their_mean_size": 41.7}}}, {"quantity": "the whole precursor's adsorption energy on the layer with one molecule missing, in eV", "methods_and_checks": ["Plane-wave PAW DFT on slabs in the DFT code. Learned potentials proposed the structures, r²SCAN+rVV10 converged them, and any other method is a single point on those. Energies have no zero-point terms. Each member has the fastest of its searched reactions, by transition-state theory at 250 °C and 10 Pa, so the sort can change along the series. A product can fall back until its by-product leaves, or until a further step uses it up, which is assumed to take a second. An H atom that splits off an arriving molecule on a metal is assumed not to return. The layer is one packing in a small periodic cell, on an ideal slab, and a missing molecule repeats in every cell. A real layer has a range of gaps, and boundaries and dirt, and can spread aside to make room. A co-reactant can also change it, as by hydrolysing a silane's remaining ligands. So these numbers don't say whether a real film grows. No barrier in a layer has been checked against a measurement. Forty cases on layers were searched again, from another seed and with twice the effort. In r²SCAN+rVV10, 76 bound states moved by 0.06 eV on average (5% of the binding), and three were lower by 0.2 to 0.9 eV. 126 reactions' tops moved by 0.15 eV (13% of their mean distance from the gas's level): 12 were lower by 0.2 to 1.3 eV, and 14 higher by 0.2 to 1.0. So the fastest rate at 250 °C moved over a hundredfold on 17 of 75 faces. Both searches share their potentials and their rules for sites, and can miss the same path. These are calculated steps on ideal slabs, and no forecast of whether or where a film grows, even where the methods agree. A rule that we built on such steps called 22 of 50 published cases of selective deposition rightly (44%), where always saying “no selectivity” gets 25."], "members": [{"member": "amorphous Si₃N₄ with 4.3 NH₂ and 4.3 NH per nm²", "r²SCAN+rVV10": -0.87, "rev-vdW-DF2": -0.74, "optB88-vdW": -1.18, "HSE06-D3(BJ)": -0.81, "ωB97M-V": -1.0}, {"member": "bare Ru(0001)", "r²SCAN+rVV10": -1.99, "rev-vdW-DF2": -1.3, "optB88-vdW": -1.43}, {"member": "bare TiN(100)", "r²SCAN+rVV10": -0.73, "rev-vdW-DF2": -0.52, "optB88-vdW": -0.92}], "agreement": {"margin": 0.1, "all methods": {"on_each_member's_sign": {"agree": 3, "disagree": 0}, "on_each_pair's_order": {"agree": 3, "disagree": 0}}, "rev-vdW-DF2 against r²SCAN+rVV10": {"on_each_member's_sign": {"agree": 3, "disagree": 0}, "on_each_pair's_order": {"agree": 3, "disagree": 0}, "mean_difference": 0.343, "mean_absolute_difference_as_percent_of_the_mean_size": 28.7, "mean_absolute_difference_in_changes_between_members_as_percent_of_their_mean_size": 44.4}, "optB88-vdW against r²SCAN+rVV10": {"on_each_member's_sign": {"agree": 3, "disagree": 0}, "on_each_pair's_order": {"agree": 3, "disagree": 0}, "mean_difference": 0.02, "mean_absolute_difference_as_percent_of_the_mean_size": 29.5, "mean_absolute_difference_in_changes_between_members_as_percent_of_their_mean_size": 69.0}}}, {"quantity": "the energy of the fastest reaction's top on the layer with one molecule missing, from the reactants, in eV", "methods_and_checks": ["Plane-wave PAW DFT on slabs in the DFT code. Learned potentials proposed the structures, r²SCAN+rVV10 converged them, and any other method is a single point on those. Energies have no zero-point terms. Each member has the fastest of its searched reactions, by transition-state theory at 250 °C and 10 Pa, so the sort can change along the series. A product can fall back until its by-product leaves, or until a further step uses it up, which is assumed to take a second. An H atom that splits off an arriving molecule on a metal is assumed not to return. The layer is one packing in a small periodic cell, on an ideal slab, and a missing molecule repeats in every cell. A real layer has a range of gaps, and boundaries and dirt, and can spread aside to make room. A co-reactant can also change it, as by hydrolysing a silane's remaining ligands. So these numbers don't say whether a real film grows. No barrier in a layer has been checked against a measurement. Forty cases on layers were searched again, from another seed and with twice the effort. In r²SCAN+rVV10, 76 bound states moved by 0.06 eV on average (5% of the binding), and three were lower by 0.2 to 0.9 eV. 126 reactions' tops moved by 0.15 eV (13% of their mean distance from the gas's level): 12 were lower by 0.2 to 1.3 eV, and 14 higher by 0.2 to 1.0. So the fastest rate at 250 °C moved over a hundredfold on 17 of 75 faces. Both searches share their potentials and their rules for sites, and can miss the same path. These are calculated steps on ideal slabs, and no forecast of whether or where a film grows, even where the methods agree. A rule that we built on such steps called 22 of 50 published cases of selective deposition rightly (44%), where always saying “no selectivity” gets 25."], "members": [{"member": "amorphous Si₃N₄ with 4.3 NH₂ and 4.3 NH per nm²", "note": "[C₅H₇O₂]* + Ru(acac)₂(CO)₂ → [C₅H₇O₂]Ru(acac)₂(CO)* + CO, where the inhibitor's group is in square brackets.", "r²SCAN+rVV10": 1.41, "rev-vdW-DF2": 1.52, "optB88-vdW": 1.07, "HSE06-D3(BJ)": 1.39, "ωB97M-V": 0.98}, {"member": "bare Ru(0001)", "note": "Ru(acac)₂(CO)₂ → Ru(acac)₂(CO)* + CO*.", "r²SCAN+rVV10": -1.57, "rev-vdW-DF2": -0.92, "optB88-vdW": -1.02}, {"member": "bare TiN(100)", "note": "[C₅H₇O₂]* + Ru(acac)₂(CO)₂ → [C₅H₇O₂]Ru(acac)₂(CO)* + CO, where the inhibitor's group is in square brackets. Its top is a constrained structure, and no saddle. Somewhere on its path other bonds changed too, or an inhibitor was pushed up.", "rev-vdW-DF2": 2.66, "optB88-vdW": 2.1}]}]}